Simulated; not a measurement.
{"formula": "Na3In3CrBr8", "space_group": "C2/m", "property": "relaxed structure and formation energy", "method": {"name": "r²SCAN+U+rVV10 (U = 1 eV on Cr)", "program": "dft", "known_error": "On oxides and halides with a U in our tests, it missed measured formation enthalpies by 0.03 eV per atom and volumes by 2% on average. Its competing phases and elements may have used any of our builds. Put on one zero, their energies agreed within 0.13 meV per atom in nine of ten, but about one magnetic run in fifty ended in another state."}, "notes": ["A learned potential took the relaxation's first steps, and DFT finished it. No distortion of lower symmetry was looked for, except any that an order of spins or orbitals brings, so the crystal may be unstable against one.", "The hull is built from a list of measured and predicted phases of these elements, in the same method. Most of those were relaxed by a learned potential and then loosely by DFT, which in a few left the potential's cell as it was.", "The energies of the metals with a U, and of O₂, F₂ and Cl₂, each have a shift that is fitted to measured formation enthalpies.", "A label such as Na1 counts that element's sites, in the structure's order.", "The formation energy is relative to bcc Na, fcc In, Cr's fitted energy and solid Br₂.", "Our list of phases has no other structure of this formula, so none was compared.", "In our tests on five chlorides and bromides, the gap in r²SCAN with a U was up to 1.5 eV too narrow.", "r²SCAN+U+rVV10 can choose the wrong magnetic order, or give one to a crystal that really has none.", "With a U, an order of the d orbitals can distort a crystal far more than it really does."], "caution": "Some of these results are doubtful; see the notes after them.", "structure": {"cell": {"a": 14.575, "b": 8.324, "c": 9.087, "beta": 122.22}, "sites": [["Na", "2a", 0, 0, 0], ["Na", "4e", 0.25, 0.25, 0], ["In", "2d", 0, 0.5, 0.5], ["In", "4f", 0.25, 0.25, 0.5], ["Cr", "2b", 0, 0.5, 0], ["Br", "4i", 0.2377, 0, 0.2138], ["Br", "4i", 0.2562, 0, 0.7785], ["Br", "8j", 0.0101, 0.2786, 0.8084]], "relaxed_in": "r²SCAN+U+rVV10 (U = 1 eV on Cr)", "before_relaxation": {"source": "a calculated one from the Alexandria database", "space_group": "R-3m", "cell": {"a": 8.63, "c": 23.139}, "sites": [["Na", "9d", 0.5, 0, 0.5], ["In", "9e", 0.5, 0, 0], ["Cr", "3b", 0, 0, 0.5], ["Br", "6c", 0, 0, 0.2386], ["Br", "18h", 0.1492, 0.8508, 0.5661]]}}, "values": {"formation_energy_eV_per_atom": -1.151, "energy_above_hull_meV_per_atom": 58, "band_gap_eV": 1.28, "gap_is_direct": false, "least_direct_gap_eV": 1.36, "density_g_per_cm3": 3.93, "volume_Å3_per_atom": 31.09, "magnetic_order": "ferromagnetic", "kind_of_order_is_decided_in_this_method": false, "net_moment_μB_per_formula_unit": 4.0, "dimensions_of_bonding": 3, "is_polar": false, "nearest_neighbours_Å": {"Cr–Br": 2.59, "Na–Br": 2.92, "In–Br": 3.24}, "neighbours": {"Na1 and Na2": "6 Br at 2.92 to 2.97 Å [NaBr₆ octahedron, angles 76 to 104°]", "In1 and In2": "6 Br at 3.24 to 3.31 Å", "Cr": "6 Br (4 at 2.59 and 2 at 3.01 Å) [CrBr₆ octahedron, uneven bonds]", "Br1": "3 Na (2 at 2.92 and 1 at 2.93 Å) and 3 In (2 at 3.26 and 1 at 3.28 Å)", "Br2": "2 Na at 2.93 Å, 1 Cr at 3.01 Å and 2 In at 3.24 Å", "Br3": "1 Cr at 2.59 Å, 2 Na at 2.95 and 2.97 Å and 2 In at 3.29 and 3.31 Å"}, "lowest_mixture_of_other_formulas": [{"formula": "InBr", "space_group": "Cmcm", "share_of_atoms": 0.4, "formation_energy_eV_per_atom": -0.741, "structure_is_from": "the Materials Project"}, {"formula": "NaBr", "space_group": "Fm-3m", "share_of_atoms": 0.4, "formation_energy_eV_per_atom": -1.8, "structure_is_from": "the Materials Project"}, {"formula": "CrBr2", "space_group": "C2/m", "share_of_atoms": 0.2, "formation_energy_eV_per_atom": -0.964, "structure_is_from": "the Materials Project"}], "energy_above_that_mixture_meV_per_atom": 58}, "notes_on_the_results": {"notes": ["Another state ties with parallel spins, which are shown by convention.", "The crystal's relaxation began in space group R-3m with 15 atoms in the primitive cell, and didn't keep that symmetry.", "Through its 6 Br, each Na shares edges with 4 Na, 4 In and 2 Cr, and corners with 6 In. Through its 6 Br, each In shares edges with 4 Na, 4 In and 2 Cr, and corners with 6 Na. Through its 6 Br, Cr shares edges with 6 Na and 6 In.", "The magnetic order is undecided, since the lowest states are too close to rank with confidence. The spins lie 8.3 Å or more apart and hardly couple, so they would be paramagnetic at all but the lowest temperatures.", "The gap depends on the order: in r²SCAN+U+rVV10 and on the same k-points, another state, with opposed spins and no net moment, has a gap that is 0.09 eV wider.", "Occupations of the d shells' natural orbitals, out of 1 for each spin, with U = 1 eV on Cr: Cr, majority 0.99 × 3, 0.98, 0.29 and minority 0.16, 0.08, 0.05, 0.03 × 2.", "The electrons with a U may settle in several states, and this is the lowest that a search found in this cell. The orbitals with a U have less symmetry than the starting structure, and the atoms were free to follow.", "The band gap is indirect, from Γ to a point near k = (0.01, 0.49, −0.5). Both edges of the gap belong to the majority spin. The least direct gap within one spin lies at a point near k = (0, 0.46, 0.49). Here k is in the reciprocal axes of the conventional cell."]}, "run_times": {"relaxation_and_ground_state": ["The learned potential PET-OMat, first guess at the structure, which DFT may not use (15 atoms): 9 s on 4 vCPUs (Intel Xeon).", "r²SCAN+U+rVV10 single point (15 atoms, 25 k-points, spin-polarised): 63 s on 4 vCPUs (Intel Xeon).", "r²SCAN+U+rVV10 search for the lowest filling of the orbitals, 3 runs (15 atoms, spin-polarised, light settings): from 28 s to 3.0 min (both of those: 9 k-points) on 4 vCPUs (Intel Xeon), summing to 4.5 min.", "r²SCAN+U+rVV10 single point, 7 runs (15 atoms, spin-polarised): from 15 s (16 k-points, light settings) to 25 s (25 k-points) on 4 vCPUs (Intel Xeon), summing to 2.4 min.", "r²SCAN+U+rVV10 single point, 11 runs (spin-polarised): from 7 s (15 atoms, 3×3×3 k-mesh, light settings) to 15 s (30 atoms, 18 k-points, light settings) on 16 vCPUs (Intel Xeon), summing to 1.9 min.", "r²SCAN+U+rVV10 relaxation, 6 runs (spin-polarised): from 13 s (15 atoms, 48 k-points, 2 steps) to 62 s (30 atoms, 50 k-points, 2 steps) on 16 vCPUs (Intel Xeon), summing to 2.8 min.", "r²SCAN+U+rVV10 single point with band energies, 3 runs (15 atoms, 100 k-points, spin-polarised): from 20 s (bands at 30 k-points) to 90 s (bands at 66 k-points) on 16 vCPUs (Intel Xeon), summing to 2.4 min.", "Together these used 2.4 vCPU-hours."]}}